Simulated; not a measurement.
{"formula": "Sr3Rh3Ga8", "space_group": "Immm", "property": "orbital make-up of the electronic states", "method": {"name": "r²SCAN, with Löwdin's projections of the states", "program": "our DFT code", "known_error": "In our tests on 61 crystals, our DFT code and VASP agreed within 0.05 eV on a centre and 1 point on a share nine times in ten, but another choice of orbitals often changes a share by 10 to 60% of itself, and typically moves a centre by 0.1 eV, or by 0.3 for an early metal's d and 0.7 for a metal's p."}, "notes": ["Our DFT code projects the states on free atoms' orbitals, made orthogonal by Löwdin's method, and our own script averages over energy, so counts and shares are approximate.", "A shell's centre is the mean energy of the middle 80% of its filled states, over all its element's atoms, and its marks are the means around their 10% and 90% points. Its count includes its share of the bonds, so a formally empty shell has one too.", "Energies are from the Fermi level, and states are counted down to −12 eV, or −17 for Ga 4s and Ga 4p. A shell may have gaps between its marks, so its centre is a mean and needn't be a level. Weight in a distant band can pull a mark far out, and the centre too.", "Densities of states are of both spins, and are converged to about 5%, except beside narrow peaks and in dips. Those at the Fermi level are averaged over about 0.1 eV, so beside a steep edge they take in its tail.", "The rest of the states lies in shells that aren't named, such as most elements' outer s, or in no orbital, as between the atoms. Most metals' empty p shells aren't projected on, so their neighbours' counts and shares take in part of that weight.", "The empty d shell of Sr is projected on for the shares, and not for the counts.", "The d shell of Sr is wide enough to take in part of the neighbours' states, so its weight at the Fermi level can be too high."], "structure": {"cell": {"a": 4.295, "b": 10.178, "c": 12.728}, "sites": [["Sr", "2a", 0, 0, 0], ["Sr", "4i", 0, 0, 0.3199], ["Rh", "2d", 0.5, 0, 0.5], ["Rh", "4h", 0, 0.2239, 0.5], ["Ga", "8l", 0, 0.2911, 0.114], ["Ga", "8l", 0, 0.3465, 0.3278]], "relaxed_in": "r²SCAN", "starting_structure": "a calculated one from the Alexandria database"}, "values": {"filled_shells": {"Rh 4d": {"electrons_per_atom": 8.5, "centre_eV": -2.28, "lower_mark_eV": -4.1, "upper_mark_eV": -1.0}, "Ga 4s": {"electrons_per_atom": 1.2, "centre_eV": -6.38, "lower_mark_eV": -9.0, "upper_mark_eV": -2.0}, "Ga 4p": {"electrons_per_atom": 2.2, "centre_eV": -2.9, "lower_mark_eV": -7.1, "upper_mark_eV": -0.5}}, "states_at_the_fermi_level_per_eV_per_atom": 0.52, "mean_states_per_eV_per_atom_in_ranges_from_the_fermi_level": {"−1.5 to 0 eV": 0.58, "−0.3 to 0 eV": 0.53, "0 to 0.3 eV": 0.49, "0 to 1.5 eV": 0.36}, "shares_at_the_fermi_level_percent": {"Ga 4p": 44, "Rh 4d": 34, "Sr 4d": 14, "Ga 4s": 4, "the rest": 4}, "states_at_the_fermi_level_per_eV_per_atom_of_its_element": {"Sr 4d": 0.33, "Rh 4d": 0.84, "Ga 4s": 0.038, "Ga 4p": 0.4}}, "ground_state": {"method": "r²SCAN", "program": "our DFT code", "energy_above_hull_meV_per_atom": 114, "magnetic_order": "none"}, "notes_on_the_results": {"notes": ["Within 1.5 eV of the Fermi level the density of states, per eV and atom and averaged over about 0.1 eV, is highest (0.95) at −1.40 eV. It stays above half of that from −2.58 to −1.18 eV, which reaches beyond those 1.5 eV. Within 1.5 eV of the Fermi level it is lowest (0.29) at +0.95 eV."]}, "run_times": {"this_property": ["Our DFT code, r²SCAN single point with density of states, 2 runs (14 atoms, 9×9×9 k-mesh, 17×17×17 k-mesh for the density of states): 4.7 to 6.7 min each on 16 vCPUs (Intel Xeon).", "Of these, the runs added for the analysis of the shells (methods run: r²SCAN) used 75 vCPU-minutes.", "Of these, the runs added for the analysis of the Fermi level (methods run: r²SCAN) used 1.8 vCPU-hours.", "A calculation may also rest on runs that weren't added for it."]}}